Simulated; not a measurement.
{"formula": "KNa2AcBr6", "space_group": "R3", "property": "relaxed structure and formation energy", "method": {"name": "r²SCAN+rVV10", "program": "dft", "known_error": "On compounds with a large volume per atom in our tests, it missed measured formation enthalpies by 0.06 eV per atom and volumes by 1.7% on average."}, "notes": ["A learned potential took the relaxation's first steps, and DFT finished it. No distortion of lower symmetry was looked for, except any that an order of spins or orbitals brings, so the crystal may be unstable against one.", "The values with spin–orbit coupling rest on a further run, with no atom moved. All the others leave it out.", "The hull is built from a list of measured and predicted phases of these elements, in the same method. Most of those were relaxed by a learned potential and then loosely by DFT, which in a few left the potential's cell as it was.", "A label such as Na1 counts that element's sites, in the structure's order.", "The formation energy is relative to bcc K, bcc Na, fcc Ac and solid Br₂.", "Our list of phases has no other structure of this formula, so none was compared.", "Actinium has no stable isotope, so this crystal is radioactive.", "The gap of a halide in r²SCAN+rVV10 is typically 25 to 35% too narrow, by our tests.", "With spin–orbit coupling a gap in r²SCAN+rVV10 is usually too narrow, so it needn't be nearer the real one than the gap without."], "structure": {"cell": {"a": 7.643, "c": 20.312}, "sites": [["K", "3a", 0, 0, 0], ["Na", "3a", 0, 0, 0.2043], ["Na", "3a", 0, 0, 0.7113], ["Ac", "3a", 0, 0, 0.5128], ["Br", "9b", 0.0321, 0.3465, 0.7819], ["Br", "9b", 0.0675, 0.7193, 0.2805]], "relaxed_in": "r²SCAN+rVV10", "before_relaxation": {"source": "a calculated one from the Alexandria database", "space_group": "R3", "cell": {"a": 7.791, "c": 21.096}, "sites": [["K", "3a", 0, 0, 0], ["Na", "3a", 0, 0, 0.2011], ["Na", "3a", 0, 0, 0.7098], ["Ac", "3a", 0, 0, 0.5116], ["Br", "9b", 0.0216, 0.3474, 0.7789], ["Br", "9b", 0.0666, 0.7134, 0.2753]]}}, "values": {"formation_energy_eV_per_atom": -2.011, "energy_above_hull_meV_per_atom": 70, "cohesive_energy_eV_per_atom": 3.6, "band_gap_eV": 5.09, "gap_is_direct": false, "least_direct_gap_eV": 5.11, "density_g_per_cm3": 3.84, "volume_Å3_per_atom": 34.25, "magnetic_order": "none", "formation_energy_with_spin_orbit_eV_per_atom": -2.007, "band_gap_with_spin_orbit_eV": 4.96, "least_direct_gap_with_spin_orbit_eV": 4.96, "dimensions_of_bonding": 3, "is_polar": true, "nearest_neighbours_Å": {"Na–Br": 2.89, "Ac–Br": 3.04, "K–Br": 3.19}, "neighbours": {"K": "6 Br (3 at 3.19 and 3 at 3.34 Å) [KBr₆ octahedron, angles 76 to 109°]", "Na1": "6 Br (3 at 2.89 and 3 at 2.99 Å) [NaBr₆ octahedron, angles 85 to 94°]", "Na2": "6 Br (3 at 2.91 and 3 at 3.00 Å) [NaBr₆ octahedron, angles 81 to 98°]", "Ac": "6 Br (3 at 3.04 and 3 at 3.05 Å) [AcBr₆ octahedron, angles 80 to 103°]", "Br1": "2 Na at 2.91 and 2.99 Å, 1 Ac at 3.04 Å and 1 K at 3.34 Å", "Br2": "2 Na at 2.89 and 3.00 Å, 1 Ac at 3.05 Å and 1 K at 3.19 Å"}, "lowest_mixture_of_other_formulas": [{"formula": "NaBr", "space_group": "Fm-3m", "share_of_atoms": 0.4, "formation_energy_eV_per_atom": -1.8, "structure_is_from": "the Materials Project"}, {"formula": "K2AcBr5", "space_group": "Pnma", "share_of_atoms": 0.4, "formation_energy_eV_per_atom": -2.205, "structure_is_by_analogy": true}, {"formula": "AcBr3", "space_group": "P6_3/m", "share_of_atoms": 0.2, "formation_energy_eV_per_atom": -2.394, "structure_is_from": "the Materials Project"}], "energy_above_that_mixture_meV_per_atom": 70}, "notes_on_the_results": {"notes": ["Through its 6 Br, Na1 shares edges with 3 Ac, and corners with 6 Na (Na–Br–Na 136 to 147°). Through its 6 Br, Na2 shares a face with 1 Ac, and corners with 6 Na (Na–Br–Na 136 to 147°) and 3 Ac. Through its 6 Br, Ac shares a face with 1 Na, edges with 3 Na, and corners with 3 Na. That count leaves out K.", "No moments survive from a start with parallel spins.", "The band gap is indirect, from the zone-boundary point k = (0, 0.5, 1) to Γ. The least direct gap lies at Γ. Here k is in the reciprocal axes of the conventional cell."]}, "run_times": {"relaxation_and_ground_state": ["The learned potential PET-MAD, first guess at the structure, which DFT may not use (10 atoms): 13 s on 4 vCPUs (AMD EPYC).", "r²SCAN+rVV10 single point, 3 runs (10 atoms): from 67 s (25 k-points) to 2.3 min (3×3×3 k-mesh, spin-polarised) on 4 vCPUs (Intel Xeon), summing to 4.7 min.", "r²SCAN+rVV10 relaxation (10 atoms, 3×3×3 k-mesh, 5 steps): 3.9 min on 4 vCPUs (Intel Xeon).", "r²SCAN+rVV10 single point with band energies (10 atoms, 3×3×3 k-mesh, bands at 51 k-points): 34 s on 16 vCPUs (Intel Xeon).", "r²SCAN+rVV10 single point with band energies (10 atoms, 3×3×3 k-mesh, bands at 25 k-points): 74 s on 4 vCPUs (Intel Xeon).", "r²SCAN+rVV10+SOC single point with band energies, 2 runs (10 atoms, 25 k-points): 29 s (bands at 9 k-points) and 2.2 min (with a search for the band edges over many further k-points) on 16 vCPUs (Intel Xeon).", "Together these used 92 vCPU-minutes."]}}